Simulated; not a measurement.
{"formula": "Ti4Ta5Nb4", "space_group": "C2/m", "property": "orbital make-up of the electronic states", "method": {"name": "r²SCAN, with Löwdin's projections of the states", "program": "our DFT code", "known_error": "In our tests on 61 crystals, our DFT code and VASP agreed within 0.05 eV on a centre and 1 point on a share nine times in ten, but another choice of orbitals often changes a share by 10 to 60% of itself, and typically moves a centre by 0.1 eV, or by 0.3 for an early metal's d and 0.7 for a metal's p."}, "notes": ["Our DFT code projects the states on free atoms' orbitals, made orthogonal by Löwdin's method, and our own script averages over energy, so counts and shares are approximate.", "A shell's centre is the mean energy of the middle 80% of its filled states, over all its element's atoms, and its marks are the means around their 10% and 90% points. Its count includes its share of the bonds, so a formally empty shell has one too.", "Energies are from the Fermi level, and states are counted down to −17 eV. A shell may have gaps between its marks, so its centre is a mean and needn't be a level. Weight in a distant band can pull a mark far out, and the centre too.", "Densities of states are of both spins, and are converged to about 5%, except beside narrow peaks and in dips. Those at the Fermi level are averaged over about 0.1 eV, so beside a steep edge they take in its tail.", "The rest of the states lies in shells that aren't named, such as most elements' outer s, or in no orbital, as between the atoms. Most metals' empty p shells aren't projected on, so their neighbours' counts and shares take in part of that weight.", "These states are calculated without spin–orbit coupling, which would split Ta 5d.", "The remaining notes are on the crystal's structure and ground state.", "r²SCAN can give a metal moments that are too large, or that the real one lacks, and can choose the wrong order."], "caution": "The crystal's structure or ground state is in some doubt; see the notes after the results.", "structure": {"cell": {"a": 13.551, "b": 4.665, "c": 8.499, "beta": 120.6}, "sites": [["Ti", "4i", 0.0815, 0, 0.6999], ["Ti", "4i", 0.3802, 0, 0.4585], ["Ta", "2a", 0, 0, 0], ["Ta", "4i", 0.3076, 0, 0.7615], ["Ta", "4i", 0.4612, 0, 0.1507], ["Nb", "4i", 0.1499, 0, 0.3885], ["Nb", "4i", 0.2327, 0, 0.079]], "relaxed_in": "r²SCAN", "starting_structure": "a calculated one from the Alexandria database"}, "values": {"filled_shells": {"Ti 3d": {"electrons_per_atom": 2.8, "centre_eV": -1.19, "lower_mark_eV": -2.9, "upper_mark_eV": -0.2}, "Ta 5d": {"electrons_per_atom": 4.0, "centre_eV": -1.69, "lower_mark_eV": -3.4, "upper_mark_eV": -0.3}, "Nb 4d": {"electrons_per_atom": 4.4, "centre_eV": -1.65, "lower_mark_eV": -3.4, "upper_mark_eV": -0.4}}, "states_at_the_fermi_level_per_eV_per_atom": 1.42, "mean_states_per_eV_per_atom_in_ranges_from_the_fermi_level": {"−1.5 to 0 eV": 1.55, "−0.3 to 0 eV": 1.52, "0 to 0.3 eV": 1.34, "0 to 1.5 eV": 0.82}, "shares_at_the_fermi_level_percent": {"Ti 3d": 33, "Ta 5d": 30, "Nb 4d": 22, "the rest": 15}, "states_at_the_fermi_level_per_eV_per_atom_of_its_element": {"Ti 3d": 1.54, "Ta 5d": 1.09, "Nb 4d": 1.02}}, "ground_state": {"method": "r²SCAN", "program": "our DFT code", "energy_above_hull_meV_per_atom": 50, "magnetic_order": "antiferromagnetic", "kind_of_order_is_decided_in_this_method": false}, "notes_on_the_results": {"notes": ["Within 1.5 eV of the Fermi level the density of states, per eV and atom and averaged over about 0.1 eV, is highest (1.78) at −1.25 eV. It stays above half of that from −1.58 to +0.68 eV, which reaches beyond those 1.5 eV. Within 1.5 eV of the Fermi level it is lowest (0.37) at +1.35 eV.", "The remaining notes are on the crystal's structure and ground state.", "The magnetic order is undecided, since the lowest states are too close to rank with confidence."]}, "run_times": {"this_property": ["Our DFT code, r²SCAN single point with density of states (26 atoms, 8×8×8 k-mesh, 15×15×15 k-mesh for the density of states, spin-polarised): 17 min on 16 vCPUs (AMD EPYC)."]}}